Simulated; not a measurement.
{"formula": "LiYbO2", "space_group": "I4_1/amd", "property": "a calculation that gave no result", "of": {"calculation": "small strains"}, "method": {"name": "small strains, for the crystal as relaxed in r²SCAN", "program": "The DFT code for the ground state"}, "notes": ["The remaining notes are on the crystal's structure and ground state.", "A real form can lie above another if it is made at high pressure or temperature. DFT can also misrank two forms, as r²SCAN puts rutile above anatase, and hcp Co above bcc.", "r²SCAN binds trivalent Yb too weakly, by about 0.6 eV for each Yb atom beyond its usual error, and divalent YbCl₂ by 0.4, in our tests against measurement. It also puts Yb's filled 4f levels too high, which narrows the gap of a compound of divalent Yb or closes it.", "The ground state's two gaps alone don't show whether spin–orbit coupling has inverted the bands.", "Beside the open 4f shell of trivalent Ce, Eu or Yb, the gap in r²SCAN usually opens at the 4f levels, and was 4 to 8 times too narrow in our tests on five oxides.", "With spin–orbit coupling a gap in r²SCAN is usually too narrow, unless the bands are inverted, so it needn't be nearer the real one than the gap without.", "r²SCAN can choose the wrong magnetic order, or give one to a crystal that really has none."], "caution": "The crystal's structure or ground state is in some doubt; see the notes after the results.", "structure": {"origin_choice": 2, "cell": {"a": 4.371, "c": 10.03}, "sites": [["Li", "4a", 0, 0.75, 0.125], ["Yb", "4b", 0, 0.25, 0.375], ["O", "8e", 0, 0.25, 0.1498]], "relaxed_in": "r²SCAN", "starting_structure": "a calculated one from the Materials Project"}, "ground_state": {"method": "r²SCAN", "program": "dft", "energy_above_hull_meV_per_atom": 14, "magnetic_order": "ferromagnetic", "kind_of_order_is_decided_in_this_method": false}, "notes_on_the_results": {"notes": ["A strained cell's electrons did not reach self-consistency.", "The remaining notes are on the crystal's structure and ground state.", "The crystal lies 14 meV per atom above another structure of this formula, one built by analogy with a form of LiDyO₂, in space group Pnma.", "The magnetic order is undecided, since no other order was obtained on this structure.", "A distortion to a lower symmetry strains the crystal by up to 0.3% and shifts atoms by up to 0.06 Å, which is averaged out in the structure that is given."]}, "run_times": {"this_calculation": ["r²SCAN relaxation in a fixed cell for the elastic constants, 3 runs (32 atoms, 320 k-points, spin-polarised): from 17 min (5 steps) to 79 min (13 steps) on 16 vCPUs (AMD EPYC), summing to 2.0 h.", "r²SCAN relaxation in a fixed cell for the elastic constants, with its SCF unconverged, 9 runs (32 atoms, 320 k-points, spin-polarised): 12 to 40 min each on 16 vCPUs (AMD EPYC), summing to 3.3 h.", "Together these used 86 vCPU-hours."]}}